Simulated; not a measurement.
{"formula": "Sc2O3", "space_group": "Ia-3", "property": "relaxed structure and ground state", "method": {"name": "SCAN", "program": "VASP 6.6.1", "in_general": "The crystal is relaxed with density functional theory in VASP, a plane-wave PAW code, using SCAN, a meta-GGA functional, with spin. DFT starts from a learned potential's guess (PET-MAD or PET-OMat) where that lies near the starting structure, and from the starting structure too where the guess goes far. A few collinear magnetic orders are tried wherever a moment survives, and the relaxation keeps the starting symmetry unless such an order lowers it. All this is at 0 K, for perfectly ordered crystals, without zero-point energy, spin–orbit coupling, a Hubbard U or long-range dispersion forces. VASP gives the energies, forces and stresses, and our own optimiser moves the atoms and the cell, with the stress corrected for the finite cutoff."}, "values": {"volume_Å3_per_atom": 11.82, "density_g_per_cm3": 3.87, "formation_energy_eV_per_atom": -3.904, "band_gap_eV": 4.44, "least_direct_gap_eV": 4.44, "magnetic_order": "none"}, "structure": {"cell": {"a": 9.817}, "sites": [["Sc", "8a", 0, 0, 0], ["Sc", "24d", 0.2858, 0, 0.25], ["O", "48e", 0.0958, 0.1417, 0.6309]], "relaxed_in": "SCAN", "starting_structure": "a measured one from the Crystallography Open Database", "before_relaxation": {"space_group": "Ia-3", "cell": {"a": 9.835}, "sites": [["Sc", "8a", 0, 0, 0], ["Sc", "24d", 0.2849, 0, 0.25], ["O", "48e", 0.0954, 0.1412, 0.6313]]}}, "measured": ["Measured at an unlisted temperature: a = 9.835 Å (Crystal Growth & Design, 2010; COD 4501808). The relaxed volume is 0.6% smaller. In the measured cell, the relaxed fractional coordinates put every atom within 0.01 Å of its measured place."], "notes_on_the_results": {"notes": ["Relaxed Sc₂O₃: space group Ia-3, 40 atoms in the primitive cell, 11.82 Å³ per atom, 3.87 g/cm³", "Neighbours: Sc1 has 6 O at 2.11 Å [ScO₆ octahedron, angles 81 to 99°]. Sc2 has 6 O (2 at 2.08, 2 at 2.11 and 2 at 2.16 Å). O has 4 Sc (1 at 2.08, 2 at 2.11 and 1 at 2.16 Å). The shortest Sc–Sc distance is 3.23 Å.", "Formation energy: −3.904 eV per atom, from hcp Sc (space group P6_3/mmc, ferromagnetic in SCAN, unlike the real metal) and O₂ molecules.", "Magnetism: no moments survive from a start with parallel spins.", "Band gap (SCAN): 4.44 eV, direct, at Γ."]}, "run_times": {"this_calculation": ["The learned potential PET-MAD, first guess at the structure, which DFT may not use (40 atoms): 12 s on 4 vCPUs (AMD EPYC).", "VASP, SCAN single point (40 atoms, 3×3×3 k-mesh, spin-polarised, light settings): 21 min on 4 vCPUs (AMD EPYC).", "VASP, SCAN single point (40 atoms, 4×4×4 k-mesh): 4.8 min on 16 vCPUs (Intel Xeon).", "The learned potential PET-OMat, finite-difference Hessian to precondition DFT's relaxation (40 atoms): 13 s on 4 vCPUs (AMD EPYC).", "VASP, SCAN relaxation (40 atoms, 3×3×3 k-mesh, 3 steps): 7.6 min on 16 vCPUs (Intel Xeon).", "VASP, SCAN single point with band energies (40 atoms, 3×3×3 k-mesh, bands at 27 k-points): 13 min on 16 vCPUs (Intel Xeon).", "Together these used 8.4 vCPU-hours."]}}